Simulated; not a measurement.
{"formula": "Ca4NiO6", "space_group": "R-3c", "property": "phonon spectrum", "method": {"name": "harmonic phonons by finite displacements in r²SCAN+U", "program": "The DFT code for the forces and phonopy 4.13 for the interpolation, with our own scripts for the force constants and sums", "known_error": "In our tests of r²SCAN on insulators without moments, the highest optical frequency at Γ, without any longitudinal shift, was typically 1.3% from the measured one (91 crystals) and the entropy at 298 K 1.2% (62), with nine in ten within about 6 and 4%, but one soft polar mode was 30% too low."}, "notes": ["The force constants are from frozen waves at 4 distinct wavevectors, on a superlattice that is at least 12 Å across.", "The LO–TO splitting is from Born charges and ε∞ found by perturbation theory with r²SCAN+U.", "The optical frequencies at Γ are without the shift of the longitudinal modes.", "The sums over the modes are given whether or not the crystal survives to each temperature, and leave out anharmonicity and thermal expansion.", "An instability between the calculated wavevectors could be missed, as could a weak one to a uniform strain.", "The Debye temperature is that of a Debye spectrum with the same mean frequency, and can lie far from the usual one, which rests on the sound waves.", "The dispersion's lines are in the reciprocal axes of the conventional cell, and run from Γ up to the wave that doubles the primitive cell. A point with * is interpolated, which is least sure for the lowest branches, and can make a real mode imaginary. At ζ = 0 the longitudinal modes have their shift for that direction.", "Wavevectors q are in the reciprocal axes of the conventional cell.", "The remaining notes are on the crystal's structure and ground state.", "In a compound of low-spin Fe, Co or Ni without moments, the gap in r²SCAN+U can be too wide as well as too narrow."], "values": {"has_imaginary_modes": false, "highest_frequency_cm-1": 617, "optical_frequencies_at_gamma_cm-1": [121, 121, 155, 162, 162, 170, 173, 173, 196, 200, 200, 205, 207, 207, 224, 231, 239, 245, 246, 246, 253, 262, 262, 276, 276, 294, 294, 305, 306, 306, 334, 344, 346, 346, 346, 391, 391, 394, 394, 409, 409, 421, 421, 450, 450, 452, 452, 471, 479, 484, 484, 484, 497, 497, 508, 515, 515, 516, 543, 547, 547, 561, 579], "highest_longitudinal_frequency_at_gamma_cm-1": 617, "frequencies_at_zone_boundary_cm-1": {"q = (1/2, 0, 1/2)": [89, 89, 110, 110, 158, 158, 168, 168, 177, 177, 184, 184, 192, 192, 195, 195, 211, 211, 222, 222, 239, 239, 258, 258, 262, 262, 282, 282, 288, 288, 318, 318, 323, 323, 337, 337, 366, 366, 387, 387, 397, 397, 419, 419, 429, 429, 437, 437, 456, 456, 467, 467, 478, 478, 493, 493, 520, 520, 526, 526, 531, 531, 571, 571, 592, 592], "q = (0, 1/2, 1)": [106, 109, 136, 138, 143, 151, 152, 162, 168, 168, 180, 193, 195, 198, 210, 211, 214, 219, 219, 222, 246, 247, 258, 262, 266, 266, 271, 283, 284, 288, 291, 310, 321, 323, 336, 341, 351, 359, 386, 393, 404, 408, 414, 424, 425, 427, 430, 444, 447, 451, 456, 470, 482, 484, 490, 500, 519, 525, 526, 526, 541, 547, 564, 574, 590, 604], "q = (0, 0, 3/2)": [144, 144, 158, 158, 158, 158, 167, 167, 167, 167, 171, 171, 190, 190, 190, 190, 205, 205, 245, 245, 249, 249, 249, 249, 254, 254, 254, 254, 298, 298, 318, 318, 318, 318, 342, 342, 357, 357, 398, 398, 398, 398, 425, 425, 425, 425, 442, 442, 442, 442, 468, 468, 468, 468, 472, 472, 504, 504, 565, 565, 574, 574, 575, 575, 575, 575]}, "dispersion_cm-1": {"(ζ, 0, 0)": {"ζ = 0": [0, 0, 0, 121, 121, 155, 161, 170, 173, 173, 173, 196, 200, 200, 205, 207, 224, 224, 231, 239, 245, 246, 246, 253, 262, 268, 276, 294, 294, 305, 306, 306, 334, 344, 346, 346, 346, 350, 391, 391, 394, 394, 409, 409, 421, 421, 450, 452, 452, 452, 471, 479, 484, 484, 484, 497, 508, 515, 515, 516, 534, 543, 547, 561, 579, 608], "ζ = 3/4*": [114, 117, 122, 122, 155, 160, 161, 164, 167, 167, 175, 184, 190, 201, 201, 204, 211, 218, 229, 231, 241, 250, 256, 258, 261, 270, 272, 276, 285, 291, 303, 309, 324, 330, 334, 348, 350, 360, 388, 396, 398, 402, 417, 418, 426, 430, 433, 435, 447, 458, 462, 472, 476, 479, 486, 486, 509, 515, 534, 537, 553, 559, 564, 573, 590, 596], "ζ = 3/2": [106, 109, 136, 138, 143, 151, 152, 162, 168, 168, 180, 193, 195, 198, 210, 211, 214, 219, 219, 222, 246, 247, 258, 262, 266, 266, 271, 283, 284, 288, 291, 310, 321, 323, 336, 341, 351, 359, 386, 393, 404, 408, 414, 424, 425, 427, 430, 444, 447, 451, 456, 470, 482, 484, 490, 500, 519, 525, 526, 526, 541, 547, 564, 574, 590, 604]}, "(ζ, ζ, 0)": {"ζ = 0": [0, 0, 0, 121, 121, 155, 161, 170, 173, 173, 173, 196, 200, 200, 205, 207, 224, 224, 231, 239, 245, 246, 246, 253, 262, 268, 276, 294, 294, 305, 306, 306, 334, 344, 346, 346, 346, 350, 391, 391, 394, 394, 409, 409, 421, 421, 450, 452, 452, 452, 471, 479, 484, 484, 484, 497, 508, 515, 515, 516, 534, 543, 547, 561, 579, 608], "ζ = 1/3*": [86, 98, 113, 140, 144, 148, 162, 165, 169, 175, 180, 186, 190, 192, 202, 213, 215, 217, 228, 233, 245, 248, 254, 257, 266, 268, 269, 280, 285, 294, 305, 318, 324, 329, 334, 343, 348, 358, 385, 389, 400, 404, 415, 421, 423, 430, 436, 438, 449, 454, 459, 473, 483, 485, 494, 494, 517, 520, 522, 531, 533, 548, 563, 576, 580, 605], "ζ = 1/2": [106, 109, 136, 138, 143, 151, 152, 162, 168, 168, 180, 193, 195, 198, 210, 211, 214, 219, 219, 222, 246, 247, 258, 262, 266, 266, 271, 283, 284, 288, 291, 310, 321, 323, 336, 341, 351, 359, 386, 393, 404, 408, 414, 424, 425, 427, 430, 444, 447, 451, 456, 470, 482, 484, 490, 500, 519, 525, 526, 526, 541, 547, 564, 574, 590, 604]}, "(0, 0, ζ)": {"ζ = 0": [0, 0, 0, 121, 121, 155, 161, 161, 170, 173, 173, 200, 200, 200, 207, 207, 224, 226, 231, 239, 245, 246, 246, 253, 262, 262, 276, 276, 294, 294, 306, 306, 306, 344, 346, 346, 346, 391, 391, 394, 394, 397, 409, 409, 421, 421, 450, 450, 452, 452, 475, 479, 484, 484, 497, 497, 508, 515, 515, 516, 543, 547, 547, 561, 579, 617], "ζ = 3/4*": [92, 92, 138, 142, 142, 147, 159, 159, 170, 174, 176, 176, 186, 186, 203, 214, 214, 220, 229, 242, 242, 246, 246, 256, 259, 267, 267, 290, 290, 296, 303, 303, 318, 337, 341, 341, 350, 378, 394, 394, 397, 397, 420, 420, 425, 425, 427, 427, 455, 455, 473, 473, 473, 483, 485, 485, 512, 514, 532, 532, 533, 570, 570, 575, 575, 602], "ζ = 3/2": [144, 144, 158, 158, 158, 158, 167, 167, 167, 167, 171, 171, 190, 190, 190, 190, 205, 205, 245, 245, 249, 249, 249, 249, 254, 254, 254, 254, 298, 298, 318, 318, 318, 318, 342, 342, 357, 357, 398, 398, 398, 398, 425, 425, 425, 425, 442, 442, 442, 442, 468, 468, 468, 468, 472, 472, 504, 504, 565, 565, 574, 574, 575, 575, 575, 575]}}, "density_of_states": {"bin_width_cm-1": 40, "percent_of_modes": [0, 1, 3, 6, 12, 10, 10, 7, 8, 6, 10, 8, 7, 6, 6, 1]}, "mean_frequency_cm-1": 336, "mean_frequency_by_element_cm-1": {"Ca": 232, "Ni": 352, "O": 404}, "debye_temperature_of_the_mean_frequency_K": 645, "widest_gap_cm-1": 0, "zero_point_energy_meV_per_atom": 62.6, "vibrational_free_energy_meV_per_atom": {"50 K": 62, "100 K": 62, "200 K": 54, "298 K": 39, "600 K": -44, "1000 K": -211}, "vibrational_entropy_J_per_K_mol_atoms": {"50 K": 0.6, "100 K": 3.4, "200 K": 11.2, "298 K": 18.3, "600 K": 33.7, "1000 K": 45.9}, "isochoric_heat_capacity_J_per_K_mol_atoms": {"50 K": 1.7, "100 K": 7.1, "200 K": 15.7, "298 K": 19.8, "600 K": 23.4, "1000 K": 24.4}, "isochoric_specific_heat_at_298_K_J_per_g_K": 0.69, "mean_on_site_force_constant_N_per_m": {"Ca": 145, "Ni": 515, "O": 168}, "rms_displacement_along_one_axis_at_298_K_Å": {"Ca": 0.076, "Ni": 0.055, "O": 0.077}, "rms_displacement_along_one_axis_at_0_K_Å": {"Ca": 0.046, "Ni": 0.033, "O": 0.055}, "rms_displacement_by_axis_at_298_K_Å": {"Ca": {"c": 0.074, "perpendicular to c": 0.077}, "Ni": {"c": 0.054, "perpendicular to c": 0.056}, "O": {"c": 0.074, "perpendicular to c": 0.079}}}, "structure": {"cell": {"a": 9.094, "c": 11.077}, "sites": [["Ca", "6a", 0, 0, 0.25], ["Ca", "18e", 0.3715, 0, 0.25], ["Ni", "6b", 0, 0, 0], ["O", "36f", 0.0297, 0.1847, 0.4005]], "relaxed_in": "r²SCAN+U (U = 2.4 eV on Ni)", "starting_structure": "a guess, made by putting other elements into another crystal's structure, and relaxing or resizing it with learned potentials"}, "ground_state": {"method": "r²SCAN+U", "program": "dft", "energy_above_hull_meV_per_atom": 4, "magnetic_order": "none"}, "notes_on_the_results": {"notes": ["The zone's boundary is listed only where a wave doubles the cell. The softest mode there has 64% of its kinetic energy on Ca, 26% on O and 10% on Ni, and moves the atoms mostly perpendicular to c. Ca moves furthest.", "The spectrum has no gap wider than 6 cm⁻¹."]}, "run_times": {"this_property": ["r²SCAN+U single point (22 atoms, 128 k-points): 22 s on 4 vCPUs (AMD EPYC).", "r²SCAN+U single point, 56 runs: from 19 s (22 atoms, 128 k-points) to 68 s (44 atoms, 64 k-points) on 16 vCPUs (AMD EPYC), summing to 41 min.", "r²SCAN+U DFPT permittivity and Born charges with their ground state (22 atoms, 54 k-points, 288-point k-mesh for the field's response in a reduced basis): 4.0 min on 16 vCPUs (AMD EPYC).", "phonopy, phonon spectrum and thermal properties from given force constants (22 atoms): 4 s on 4 vCPUs (AMD EPYC).", "phonopy, phonon density of states from given force constants (22 atoms): 3 s on 4 vCPUs (AMD EPYC).", "phonopy, phonon dispersion from given force constants (22 atoms): 2 s on 4 vCPUs (AMD EPYC).", "Together these used 12 vCPU-hours."]}}